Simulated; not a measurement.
{"formula": "BaNiAtO6", "space_group": "C2", "property": "lattice thermal conductivity", "of": {"temperature_K": 300}, "method": {"name": "the phonons' Boltzmann equation with three-phonon, four-phonon and isotope scattering but none by spins, and wave-like tunnelling between branches, on forces from r²SCAN+U", "program": "The DFT code, phono3py 4.13 and FourPhonon 1.3, with our own scripts for the force constants", "known_error": "In our test of r²SCAN near 300 K on 44 crystals that are bonded in three dimensions, it lay typically 13% above single crystals' measured values and 50% above polycrystals', and one in ten was off by a factor of 2. None of those was a metal or a magnet, or held hydrogen."}, "notes": ["The crystal is taken as perfectly ordered, and any mixing of its elements on one kind of site, as in a solid solution, would usually lower the conductivity, and greatly if their masses differ widely.", "The conductivity is a mean over directions, for the perfect lattice as it is at 0 K, whether or not that survives to this temperature.", "The force constants were fitted to the forces in 158 randomly displaced supercells, with Born charges found by perturbation theory with PBEsol+U, on the crystal as relaxed in that, with a U of 6.2 eV on Ni.", "The forces are those of the ferromagnetic state that was calculated, at 0 K. Heat that the spins carry is left out, and so is their scattering of phonons. That scattering would lower the lattice's part, above all where the spins are disordered. In our test at 300 K, MnF₂, MnO and MnTe, and NiO and Fe₂O₃ with a U, came out at 0.7 to 1.4 times their measured conductivities, but Cr₂O₃ at 3.4 times.", "The strongest bonds set the cubic forces' share, which says little of a loosely held atom.", "The carriers' medians are weighted by the heat that each mode carries, and that of the free path needn't be the product of the other two. These medians follow whichever modes still carry the heat, so more scattering can raise them.", "Branches are counted from the lowest at each wavevector.", "The phonons' mesh has 1,386 wavevectors, and a listed mode's share of the heat is that of all its equivalent wavevectors together. The modes nearest Γ also stand for the longer waves that the mesh misses, so their shares, and those of the lowest frequencies, depend on the mesh.", "Tunnelling between branches is in the conductivity, and is left out of the shares of the heat and of the medians.", "An element's sites are numbered in the order in which the structure lists them.", "The heat capacity and the diffusivity too are the vibrations' alone.", "At is taken as one isotope, and the defects that radioactive decay leaves in a real crystal, which lower its conductivity, are left out.", "Wavevectors q are in the reciprocal axes of the conventional cell. After ≡ comes the shortest equivalent one.", "The vibrations are calculated without spin–orbit coupling, which can shift them with such heavy atoms.", "The remaining notes are on the crystal's structure and ground state.", "Nearly all the compounds of At from which the hull is built are copies of like elements' compounds, so a missing competing phase is likelier than usual.", "Spin–orbit coupling, left out unless a result names it, is strong in At. In our r²SCAN tests it raised four astatides' formation energies by 0.2 eV per At atom, lowered KAtF₄'s by as much, and narrowed the astatides' gaps by up to 0.9 eV.", "In our tests on oxides, the gap in r²SCAN with a U missed measured ones by 0.5 eV on average, and was about as often too wide as too narrow.", "r²SCAN+U can choose the wrong magnetic order, or give one to a crystal that really has none."], "caution": "The crystal's structure or ground state is in some doubt; see the notes after the results.", "structure": {"cell": {"a": 5.336, "b": 8.905, "c": 5.854, "beta": 91.77}, "sites": [["Ba", "2a", 0, 0, 0], ["Ni", "2b", 0, 0.6757, 0.5], ["At", "2b", 0, 0.3395, 0.5], ["O", "4c", 0.1208, 0.5192, 0.6863], ["O", "4c", 0.1856, 0.8198, 0.6807], ["O", "4c", 0.1871, 0.2045, 0.7093]], "relaxed_in": "r²SCAN+U (U = 2.4 eV on Ni)", "starting_structure": "a guess, made by putting other elements into another crystal's structure, with its cell estimated from like compounds, by learned potentials and a fit to DFT's volumes"}, "values": {"conductivity_W_per_m_K": 4.3, "conductivity_by_axis_W_per_m_K": {"a": 5.1, "b": 4.6, "c": 3.2}, "isotopically_pure_conductivity_W_per_m_K": 4.3, "conductivity_in_100_nm_grains_W_per_m_K": 3.1, "conductivity_by_axis_within_one_100_nm_grain_W_per_m_K": {"a": 3.8, "b": 3.3, "c": 2.2}, "frequency_below_which_heat_is_carried_in_100_nm_grains_cm-1": {"50%": 61, "90%": 199}, "percent_of_heat_by_the_lowest_three_branches_in_100_nm_grains": 73, "lattice_thermal_diffusivity_mm2_per_s": 2.1, "isochoric_heat_capacity_MJ_per_m3_K": 2.1, "heat_carriers": {"median_free_path_nm": 24, "median_speed_km_per_s": 2.3, "median_lifetime_ps": 10, "percent_of_heat_capacity_that_carries_half_the_heat": 1.6}, "frequency_below_which_heat_is_carried_cm-1": {"50%": 55, "90%": 136}, "percent_of_heat_by_frequency_cm-1": {"0 to 50": 44, "50 to 100": 41, "100 to 150": 6, "150 to 200": 1, "200 to 250": 2, "250 to 300": 3, "over 300": 3}, "percent_of_heat_by_branch": {"1": 23, "2": 28, "3": 29, "4": 4, "5": 3, "6": 3, "7 to 27": 10}, "modes_that_carry_the_most_heat": [{"branch": 3, "at": "q = (0, 1/7, 0)", "equivalent_wavevectors": 2, "frequency_cm-1": 29, "speed_km_per_s": 5.3, "lifetime_ps": 65, "percent_of_heat": 3.0}, {"branch": 3, "at": "q = (1/11, 1/7, 0)", "equivalent_wavevectors": 4, "frequency_cm-1": 40, "speed_km_per_s": 5.0, "lifetime_ps": 32, "percent_of_heat": 2.5}, {"branch": 3, "at": "q = (0, 0, 1/9)", "equivalent_wavevectors": 2, "frequency_cm-1": 27, "speed_km_per_s": 4.2, "lifetime_ps": 56, "percent_of_heat": 2.1}, {"branch": 3, "at": "q = (1/11, 0, 0)", "equivalent_wavevectors": 2, "frequency_cm-1": 30, "speed_km_per_s": 5.2, "lifetime_ps": 38, "percent_of_heat": 1.9}, {"branch": 2, "at": "q = (0, 1/7, 1/9)", "equivalent_wavevectors": 4, "frequency_cm-1": 23, "speed_km_per_s": 2.9, "lifetime_ps": 60, "percent_of_heat": 1.7}, {"branch": 3, "at": "q = (0, 1/7, 1/9)", "equivalent_wavevectors": 4, "frequency_cm-1": 37, "speed_km_per_s": 4.6, "lifetime_ps": 16, "percent_of_heat": 1.1}, {"branch": 1, "at": "q = (0, 1/7, 1/9)", "equivalent_wavevectors": 4, "frequency_cm-1": 19, "speed_km_per_s": 3.0, "lifetime_ps": 36, "percent_of_heat": 1.1}, {"branch": 1, "at": "q = (1/11, 0, −1/9)", "equivalent_wavevectors": 2, "frequency_cm-1": 21, "speed_km_per_s": 2.8, "lifetime_ps": 77, "percent_of_heat": 1.0}], "heat_capacity_weighted_anharmonic_linewidth_percent_of_frequency": 1.7, "cubic_forces_at_classical_thermal_displacements_percent_of_harmonic": 16, "four_phonon_percent_of_heat_carrying_phonons_scattering": 5, "tunnelling_percent_of_conductivity": 3}, "ground_state": {"method": "r²SCAN+U", "program": "dft", "energy_above_hull_meV_per_atom": 62, "magnetic_order": "ferromagnetic", "kind_of_order_is_decided_in_this_method": false}, "notes_on_the_results": {"notes": ["The conductivity would be 5% higher without four-phonon scattering, and unchanged in the relaxation-time approximation.", "Our own correction for the longest sound waves, which phono3py's mesh samples poorly, gives 9% of the conductivity.", "The grains' walls are taken to scatter every phonon. The conductivity in grains includes 0.14 W/(m K) of tunnelling, which was calculated again with the walls' scattering added to the modes' widths. The values by axis within one grain include tunnelling.", "Tunnelling isn't calculated again for the mean values without four-phonon scattering and with one isotope of each element, but is held at 0.14 W/(m K).", "By the fitted force constants, the lowest optical mode at Γ is 87 cm⁻¹, moving the atoms mostly along b, with 72% of its kinetic energy on Ba and 16% on At; and the lowest mode of the waves that double the cell, at q = (1, 0, 1/2) ≡ (0, 1, 1/2), is 33 cm⁻¹, with 42% of its kinetic energy on Ba, 30% on At and 20% on O (11% on O3). Under 40 cm⁻¹ the fit can be off by tens of cm⁻¹, and can hide a weak instability. A mode can be low because its atoms are heavy, so these shares needn't show which atom is held most loosely.", "A separate calculation of its harmonic spectrum, by frozen waves, found no imaginary mode at its own wavevectors.", "The remaining notes are on the crystal's structure and ground state.", "The crystal's relaxation began in space group P312 with 9 atoms in the primitive cell, and didn't keep that symmetry.", "The magnetic order is undecided, since the lowest states are too close to rank with confidence.", "The gap depends on the order: in r²SCAN+U and on the same k-points, another state, with opposed spins and no net moment, has a gap that is 0.08 eV wider."]}, "run_times": {"this_property": ["Drawing of randomly displaced supercells: 1 s on 4 vCPUs (AMD EPYC).", "r²SCAN+U single point, 152 runs (spin-polarised): from 22 s (27 atoms, 16 k-points) to 5.0 min (45 atoms, 9 k-points) on 16 vCPUs, summing to 3.3 h.", "r²SCAN+U single point, 10 runs (27 atoms, 12 k-points, spin-polarised): 2.1 to 2.3 min each on 4 vCPUs (Intel Xeon), summing to 22 min.", "PBEsol+U single point, 5 runs (9 atoms, spin-polarised): from 15 s (45 k-points, light settings) to 2.2 min (384 k-points) on 4 vCPUs (Intel Xeon), summing to 3.6 min.", "PBEsol+U search for the lowest filling of the orbitals, 2 runs (9 atoms, 3×3×3 k-mesh, spin-polarised, light settings): 8 to 11 s each on 4 vCPUs (Intel Xeon).", "PBEsol+U relaxation, 3 runs (9 atoms, spin-polarised): from 19 s (300 k-points, 2 steps) to 68 s (144 k-points, 9 steps) on 16 vCPUs (AMD EPYC), summing to 2.1 min.", "PBEsol+U single point with band energies (9 atoms, 300 k-points, bands at 277 k-points, spin-polarised): 79 s on 16 vCPUs (Intel Xeon).", "PBEsol+U single point with band energies (9 atoms, 300 k-points, bands at 26 k-points, spin-polarised): 89 s on 4 vCPUs (Intel Xeon).", "PBEsol+U DFPT permittivity and Born charges with their ground state (9 atoms, 300 k-points, 600-point k-mesh for the field's response in a reduced basis, 1,200-point k-mesh for the sum of the electric susceptibility, spin-polarised): 4.9 min on 16 vCPUs (AMD EPYC).", "phono3py and FourPhonon, phonon Boltzmann transport with three-phonon scattering and randomly sampled four-phonon processes, after a fit of force constants to given forces (9 atoms, 1,386 three-phonon q-points): 8.3 min on 16 vCPUs (AMD EPYC).", "Together these used 58 vCPU-hours."]}}